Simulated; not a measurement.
{"formula": "Bi2MgTe4", "space_group": "R-3m", "property": "band gap", "method": {"name": "HSE06, without phonons or spin–orbit coupling, but for the values that name the coupling", "program": "dft", "known_error": "In our tests on 56 compounds of Tl, Pb or Bi, HSE06 without spin–orbit coupling missed the measured gap by 0.5 eV on average, and was usually too wide."}, "notes": ["The change that spin–orbit coupling makes to the gap is from HSE06 made self-consistent with it.", "The gap with the coupling is the one to compare with measurement.", "In our tests on 16 gaps under 4 eV, HSE06 with the coupling was 0.2 eV narrower than measured on average, and it can be 1 eV narrower in an ionic crystal.", "The remaining notes are on the crystal's structure and ground state.", "The ground state's two gaps alone don't show whether spin–orbit coupling has inverted the bands."], "caution": "Some of these results are doubtful; see the notes after them.", "values": {"band_gap_eV": 1.18, "gap_type": "direct", "valence_top_at": "Γ", "conduction_bottom_at": "Γ", "least_direct_gap_eV": 1.18, "band_gap_with_spin_orbit_eV": 0.12, "least_direct_gap_with_spin_orbit_eV": 0.12}, "structure": {"cell": {"a": 4.347, "c": 41.814}, "sites": [["Bi", "6c", 0, 0, 0.4224], ["Mg", "3a", 0, 0, 0], ["Te", "6c", 0, 0, 0.1301], ["Te", "6c", 0, 0, 0.2947]], "relaxed_in": "r²SCAN+rVV10", "starting_structure": "a calculated one, made by putting other elements into a structure from the Materials Project or the Crystallography Open Database and relaxing it with the learned potential PET-OMat"}, "ground_state": {"method": "r²SCAN+rVV10", "program": "dft", "energy_above_hull_meV_per_atom": 9, "band_gap_eV": 1.03, "band_gap_with_spin_orbit_eV": 0.07, "magnetic_order": "none"}, "notes_on_the_results": {"notes": ["In so narrow a gap the coupling may have inverted the bands, which this calculation doesn't check."]}, "run_times": {"this_property": ["HSE06 single point with band energies (7 atoms, 100 k-points, bands at 5 k-points): 84 s on 16 vCPUs (Intel Xeon).", "HSE06+SOC single point (7 atoms, 100 k-points): 1.8 min on 16 vCPUs (AMD EPYC).", "HSE06+SOC single point with band energies, 2 runs (7 atoms, 100 k-points, bands at 3 k-points): 2.2 to 4.0 min each on 32 vCPUs.", "Together these used 4.2 vCPU-hours."]}}